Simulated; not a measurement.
{"formula": "BaInTaO5", "space_group": "C2/c", "property": "spin–orbit splittings at the band edges", "method": {"name": "r²SCAN with spin–orbit coupling", "program": "dft", "known_error": "In our tests on 11 semiconductors with no atom heavier than tellurium, r²SCAN's split-off energies were typically 5% under the measured ones (in Carrier and Wei, arXiv:cond-mat/0403409), while its gaps are usually too narrow, and its spin splittings have had only one test against measurement (Sakano et al., arXiv:1205.3005)."}, "notes": ["The bands, and so the gap, were made self-consistent with spin–orbit coupling, with no atom moved.", "The crystal has an inversion, which with time reversal keeps every level twofold, so no band's spins are split.", "Coordinates of k are in the reciprocal axes of the conventional cell.", "The remaining notes are on the crystal's structure and ground state.", "In a wide-gap oxide of Ti, V, Nb, Ta, Mo or W, the gap in r²SCAN is typically 0 to 15% below the measured edge of absorption, by our tests."], "values": {"r²SCAN_gap_without_the_coupling_eV": 3.23, "r²SCAN_gap_with_the_coupling_eV": 3.23, "valence_top_at": "near k = (0.22, 0, −0.08)", "conduction_bottom_at": "Γ", "valence_spin_splitting_meV": 0, "valence_spin_splitting_coefficient_α_eV_Å": 0, "conduction_spin_splitting_meV": 0, "conduction_spin_splitting_coefficient_α_eV_Å": 0}, "structure": {"cell": {"a": 7.218, "b": 9.798, "c": 7.71, "beta": 113.15}, "sites": [["Ba", "4e", 0, 0.3272, 0.25], ["In", "4e", 0, 0.691, 0.25], ["Ta", "4a", 0, 0, 0], ["O", "4e", 0, 0.0471, 0.25], ["O", "8f", 0.0939, 0.1907, 0.5827], ["O", "8f", 0.2143, 0.4416, 0.9186]], "relaxed_in": "r²SCAN", "starting_structure": "a guess, made by putting other elements into a known structure and scaling its cell"}, "ground_state": {"method": "r²SCAN", "program": "dft", "energy_above_hull_meV_per_atom": 96, "magnetic_order": "none"}, "notes_on_the_results": {"notes": ["Without the coupling, neither edge is a threefold level that lies clear of the other bands, so no split-off energy is given."]}, "run_times": {"this_property": ["r²SCAN+SOC single point with band energies (16 atoms, 45 k-points, with a search for the band edges over many further k-points): 21 s on 16 vCPUs (AMD EPYC)."]}}